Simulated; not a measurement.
{"formula": "La3NiRu", "space_group": "Pmmn", "property": "Mössbauer parameters", "of": {"nucleus": "99Ru"}, "method": {"name": "r²SCAN", "program": "dft", "known_error": "In our tests its isomer shifts missed 11 measured ones by 0.06 mm/s on average, of a range of 1.9."}, "notes": ["The parameters are for atoms at rest. Velocities are for the γ ray of 89.4 keV. The coupling is eQVzz, for the excited level's tabulated quadrupole moment Q of +231 mb (Stone, IAEA, INDC(NDS)-0833, 2021).", "The hyperfine field rests on the calculated magnetic order, leaves out its orbital and dipolar parts, which can be as large, and isn't given as a value. In our tests on two oxides, with parallel spins, it was 0.9 and 2.9 times the measured one.", "The isomer shift is against Ru metal, from the density at the nucleus by a straight line that is fitted to the measured shifts of 11 sites. Four of those are complex ions, which we calculated in salts of our own choice. We haven't compared this nucleus's calculated couplings with measured ones.", "The gradients are those of the magnetic state, whose order, uneven filling of the orbitals or slight distortion can give a site a gradient or an asymmetry that the structure's symmetry forbids."], "caution": "The crystal's structure or ground state is in some doubt; see the notes after the results.", "values": {"sites": {"Ru": {"isomer_shift_mm_per_s": 0.06, "quadrupole_coupling_mm_per_s": 0.32, "Vzz_1e21_V_per_m2": 4.17, "asymmetry": 0.24, "Vzz_axis": "along a", "contact_hyperfine_field_T": null}}}, "structure": {"origin_choice": 2, "cell": {"a": 3.926, "b": 10.012, "c": 6.633}, "sites": [["La", "2a", 0.25, 0.25, 0.2472], ["La", "4e", 0.25, 0.0662, 0.7394], ["Ni", "2b", 0.25, 0.75, 0.0689], ["Ru", "2b", 0.25, 0.75, 0.4661]], "relaxed_in": "r²SCAN", "starting_structure": "a calculated one from the Alexandria database"}, "ground_state": {"method": "r²SCAN", "program": "dft", "energy_above_hull_meV_per_atom": 83, "magnetic_order": "ferromagnetic", "kind_of_order_is_decided_in_this_method": false}, "notes_on_the_results": {"notes": ["At Ru the calculation gives a contact hyperfine field of −0.8 T, counted as positive along the crystal's net spin moment.", "By Löwdin's projections, Ru's d orbitals hold 7.54 electrons, and dxy + dx²−y² − (dxz + dyz)/2 − dz² is −0.10, with z along the axis of Vzz. These counts move charge from anions to cations, so they compare only between sites with like neighbours, and to about 0.03 electron. A positive imbalance makes Vzz more positive, but uneven p orbitals, which aren't counted, often outweigh it.", "The remaining notes are on the crystal's structure and ground state.", "The magnetic order is undecided, since a rougher run with opposed spins, which are slight within the atomic spheres, ended near or below parallel spins and wasn't followed up. DFT often gives a metal weak moments that the real one lacks, so this one's may not be real."]}, "run_times": {"this_property": ["r²SCAN single point with electric field gradients, 2 runs (10 atoms, spin-polarised): 76 s (770 k-points) and 2.6 min (1,512 k-points) on 16 vCPUs (AMD EPYC).", "r²SCAN single point (10 atoms, 336 k-points, spin-polarised): 64 s on 16 vCPUs (AMD EPYC).", "Together these used 79 vCPU-minutes."]}}